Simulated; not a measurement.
{"formula": "KGaTe2", "space_group": "C2/c", "property": "orbital make-up of the electronic states", "method": {"name": "r²SCAN+rVV10, with Löwdin's projections of the states", "program": "our DFT code", "known_error": "In our tests on 61 crystals, our DFT code and VASP agreed within 0.05 eV on a centre and 1 point on a share nine times in ten, but another choice of orbitals often changes a share by 10 to 60% of itself, and typically moves a centre by 0.1 eV, or by 0.3 for an early metal's d and 0.7 for a metal's p."}, "notes": ["Our DFT code projects the states on free atoms' orbitals, made orthogonal by Löwdin's method, and our own script averages over energy, so counts and shares are approximate.", "A shell's centre is the mean energy of the middle 80% of its filled states, over all its element's atoms, and its marks are the means around their 10% and 90% points. Its count includes its share of the bonds, so a formally empty shell has one too.", "Energies are from the valence-band top, and states are counted down to −17 eV. A shell may have gaps between its marks, so its centre is a mean and needn't be a level. Weight in a distant band can pull a mark far out, and the centre too.", "The shares of the highest filled and the lowest empty state are means over any states that are degenerate with them. Those within 0.3 eV can differ, since a flatter band nearby can outweigh that state.", "The rest of the states lies in shells that aren't named, such as most elements' outer s, or in no orbital, as between the atoms. Most metals' empty p shells aren't projected on, so their neighbours' counts and shares take in part of that weight.", "These states are calculated without spin–orbit coupling, which would split Te 5p.", "The remaining notes are on the crystal's structure and ground state.", "A real form can lie above another if it is made at high pressure or temperature. DFT can also misrank two forms, as r²SCAN puts rutile above anatase, and hcp Co above bcc.", "The gap in r²SCAN+rVV10 is typically 20 to 30% too narrow, by our tests.", "With spin–orbit coupling a gap in r²SCAN+rVV10 is usually too narrow, so it needn't be nearer the real one than the gap without."], "caution": "The crystal's structure or ground state is in some doubt; see the notes after the results.", "values": {"filled_shells": {"K 3p": {"electrons_per_atom": 6.0, "centre_eV": -13.94, "lower_mark_eV": -14.1, "upper_mark_eV": -13.8}, "Ga 4s": {"electrons_per_atom": 1.1, "centre_eV": -6.74, "lower_mark_eV": -11.3, "upper_mark_eV": -4.3}, "Ga 4p": {"electrons_per_atom": 1.9, "centre_eV": null, "lower_mark_eV": null, "upper_mark_eV": -1.4}, "Te 5s": {"electrons_per_atom": 1.7, "centre_eV": -10.39, "lower_mark_eV": -11.4, "upper_mark_eV": -6.9}, "Te 5p": {"electrons_per_atom": 4.6, "centre_eV": -1.67, "lower_mark_eV": -4.4, "upper_mark_eV": -0.4}}, "shares_within_0.3_eV_of_the_valence_band_top_percent": {"Te 5p": 97, "Ga 4p": 1, "the rest": 2}, "shares_within_0.3_eV_of_the_conduction_band_bottom_percent": {"Te 5p": 36, "Ga 4s": 35, "Te 5s": 6, "Ga 4p": 4, "the rest": 19}, "shares_of_the_highest_filled_state_percent": {"Te 5p": 97, "the rest": 2}, "shares_of_the_lowest_empty_state_percent": {"Te 5p": 36, "Ga 4s": 36, "Te 5s": 5, "Ga 4p": 2, "the rest": 21}}, "structure": {"cell": {"a": 11.776, "b": 11.778, "c": 16.409, "beta": 99.72}, "sites": [["K", "8f", 0.0287, 0.1805, 0.3914], ["K", "8f", 0.2215, 0.4301, 0.1182], ["Ga", "8f", 0.1015, 0.1911, 0.66], ["Ga", "8f", 0.1459, 0.4392, 0.8365], ["Te", "4e", 0, 0.4221, 0.25], ["Te", "4e", 0, 0.9457, 0.25], ["Te", "8f", 0.0492, 0.3142, 0.9377], ["Te", "8f", 0.2038, 0.0617, 0.5634], ["Te", "8f", 0.2391, 0.1836, 0.2539]], "relaxed_in": "r²SCAN+rVV10", "starting_structure": "a calculated one from the Materials Project"}, "ground_state": {"method": "r²SCAN+rVV10", "program": "our DFT code", "energy_above_hull_meV_per_atom": 15, "magnetic_order": "none"}, "notes_on_the_results": {"notes": ["Part of Ga 4p lies far down, among the s bands, which pull its lower mark down to −10.6 eV, and can pull its centre too, which comes out at −4.37 eV, so neither is given as a value.", "The highest energy at which K 3p holds most of the states is −13.80 eV, and the next band begins 2.00 eV above that.", "The remaining notes are on the crystal's structure and ground state.", "The crystal lies 15 meV per atom above another structure of this formula, one built by analogy with a form of KAlTe₂, in space group I4/mcm.", "The ground state's band edges weren't searched for again with spin–orbit coupling, so its gap with that may be too wide."]}, "run_times": {"this_property": ["Our DFT code, r²SCAN+rVV10 single point with density of states (32 atoms, 3×3×3 k-mesh, 196-point k-mesh for the density of states): 3.5 min on 16 vCPUs (AMD EPYC)."]}}